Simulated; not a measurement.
{"series": "CFCOH* → CFCO* + H*, on the clean faces of conductors", "what_changes": "the face", "about": "These values are gathered from the members' own records, and the series may have further members that aren't given here. A pair of members is compared in the methods that have both. The methods disagree on it if two put it in opposite orders, each by more than any stated margin, and it's otherwise too close to tell if one is within that margin. Signs are counted likewise. A percentage is null where the mean size is within the margin. Agreement between methods doesn't show that they're right.", "quantities": [{"quantity": "the reaction's energy, in eV", "methods_and_checks": ["Plane-wave PAW DFT. rev-vdW-DF2 made the structures and vibrations, from starts that learned potentials proposed, and r²SCAN+rVV10, optB88-vdW and RPBE are single points on those structures. optB88-vdW is close kin to rev-vdW-DF2, so their agreement shows little, and RPBE has no dispersion, so it binds large fragments too weakly. A star marks what is adsorbed. Each fragment is alone in its cell on a clean face, where a film that grows is crowded and rough. Energies are electronic, with no zero-point energy unless they say so. Against 9 binding energies of H, O and small molecules on Ru, Rh and Ir, derived from measurements, the mean absolute error was 0.33 eV (29% of the mean size) in rev-vdW-DF2, 0.49 (43%) in r²SCAN+rVV10, 0.33 (29%) in optB88-vdW and 0.29 (25%) in RPBE. In rev-vdW-DF2, all of them were too strong. RPBE's error is mostly that of NH₃ and two alkanes, which it binds too weakly or not at all. In rev-vdW-DF2, 7 differences between them of over 0.2 eV (0.61 on average) were 25% off, and 100% had the right sign. So rev-vdW-DF2 missed our pass mark (0.2 eV and 25%, with differences under 50% off and 85% right in sign). Trends between faces are barely tested. No measured case had a halogen, a precursor or a large ligand, or was on Mo or a compound."], "members": [{"member": "Cu(111)", "rev-vdW-DF2": 0.42, "r²SCAN+rVV10": 0.35, "optB88-vdW": 0.43, "RPBE": 0.42}, {"member": "Rh(211)", "rev-vdW-DF2": -0.29, "r²SCAN+rVV10": -0.37, "optB88-vdW": -0.28, "RPBE": -0.27}, {"member": "Ru(0001)", "rev-vdW-DF2": -0.26, "r²SCAN+rVV10": -0.36, "optB88-vdW": -0.16, "RPBE": -0.11}], "agreement": {"margin": 0.05, "all methods but RPBE": {"on_each_member's_sign": {"agree": 3, "disagree": 0}, "on_each_pair's_order": {"agree": 2, "disagree": 0, "too_close_to_tell": 1}}, "all methods": {"on_each_member's_sign": {"agree": 3, "disagree": 0}, "on_each_pair's_order": {"agree": 2, "disagree": 0, "too_close_to_tell": 1}}, "r²SCAN+rVV10 against rev-vdW-DF2": {"on_each_member's_sign": {"agree": 3, "disagree": 0}, "on_each_pair's_order": {"agree": 2, "disagree": 0, "too_close_to_tell": 1}, "mean_difference": -0.0833, "mean_absolute_difference_as_percent_of_the_mean_size": 25.8, "mean_absolute_difference_in_changes_between_members_as_percent_of_their_mean_size": 4.2}, "optB88-vdW against rev-vdW-DF2": {"on_each_member's_sign": {"agree": 3, "disagree": 0}, "on_each_pair's_order": {"agree": 2, "disagree": 0, "too_close_to_tell": 1}, "mean_difference": 0.04, "mean_absolute_difference_as_percent_of_the_mean_size": 12.4, "mean_absolute_difference_in_changes_between_members_as_percent_of_their_mean_size": 12.7}, "RPBE against rev-vdW-DF2": {"on_each_member's_sign": {"agree": 3, "disagree": 0}, "on_each_pair's_order": {"agree": 2, "disagree": 0, "too_close_to_tell": 1}, "mean_difference": 0.0567, "mean_absolute_difference_as_percent_of_the_mean_size": 17.5, "mean_absolute_difference_in_changes_between_members_as_percent_of_their_mean_size": 21.1}}}, {"quantity": "the barrier, as the rise from the reactants to the highest of them, the top and the products, in eV", "methods_and_checks": ["Plane-wave PAW DFT. rev-vdW-DF2 made the structures and vibrations, from starts that learned potentials proposed, and r²SCAN+rVV10, optB88-vdW and RPBE are single points on those structures. optB88-vdW is close kin to rev-vdW-DF2, so their agreement shows little, and RPBE has no dispersion, so it binds large fragments too weakly. A star marks what is adsorbed. Each fragment is alone in its cell on a clean face, where a film that grows is crowded and rough. Energies are electronic, with no zero-point energy unless they say so. Against 15 barriers of small molecules on Ru, Rh, Ir and NiAl, derived from measurements (three are those of functionals that match molecular beams, one of them RPBE), the mean absolute error was 0.41 eV (46% of the mean size) in rev-vdW-DF2, 0.50 (55%) in r²SCAN+rVV10, 0.35 (39%) in optB88-vdW and 0.16 (18%) in RPBE. On average rev-vdW-DF2 put the 7 from the gas 0.56 eV (77%) too low, the 5 splittings on the surface 0.29 eV (31%) too low and the 3 recombinations 0.28 eV (22%) too high. In rev-vdW-DF2, 29 differences between them of over 0.2 eV (0.87 on average) were 58% off, and 86% had the right sign. So rev-vdW-DF2 missed our pass mark (0.2 eV and 25%, with differences under 50% off and 85% right in sign). RPBE met it. Trends between faces are barely tested. No measured case had a halogen, a precursor or a large ligand, or was on Mo or a silicide."], "members": [{"member": "Cu(111)", "rev-vdW-DF2": 1.43, "r²SCAN+rVV10": 1.52, "optB88-vdW": 1.47, "RPBE": 1.49}, {"member": "Rh(211)", "rev-vdW-DF2": 0.85, "r²SCAN+rVV10": 0.94, "optB88-vdW": 0.85, "RPBE": 0.9}, {"member": "Ru(0001)", "rev-vdW-DF2": 1.09, "r²SCAN+rVV10": 1.12, "optB88-vdW": 1.2, "RPBE": 1.26}], "agreement": {"margin": 0.05, "all methods but RPBE": {"on_each_member's_sign": {"agree": 3, "disagree": 0}, "on_each_pair's_order": {"agree": 3, "disagree": 0}}, "all methods": {"on_each_member's_sign": {"agree": 3, "disagree": 0}, "on_each_pair's_order": {"agree": 3, "disagree": 0}}, "r²SCAN+rVV10 against rev-vdW-DF2": {"on_each_member's_sign": {"agree": 3, "disagree": 0}, "on_each_pair's_order": {"agree": 3, "disagree": 0}, "mean_difference": 0.07, "mean_absolute_difference_as_percent_of_the_mean_size": 6.2, "mean_absolute_difference_in_changes_between_members_as_percent_of_their_mean_size": 10.3}, "optB88-vdW against rev-vdW-DF2": {"on_each_member's_sign": {"agree": 3, "disagree": 0}, "on_each_pair's_order": {"agree": 3, "disagree": 0}, "mean_difference": 0.05, "mean_absolute_difference_as_percent_of_the_mean_size": 4.5, "mean_absolute_difference_in_changes_between_members_as_percent_of_their_mean_size": 19.0}, "RPBE against rev-vdW-DF2": {"on_each_member's_sign": {"agree": 3, "disagree": 0}, "on_each_pair's_order": {"agree": 3, "disagree": 0}, "mean_difference": 0.0933, "mean_absolute_difference_as_percent_of_the_mean_size": 8.3, "mean_absolute_difference_in_changes_between_members_as_percent_of_their_mean_size": 20.7}}}]}